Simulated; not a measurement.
{"formula": "KNiF3", "space_group": "Pm-3m", "property": "relaxed structure and ground state", "method": {"name": "vdW-DF-cx", "program": "VASP 6.6.1", "in_general": "The crystal is relaxed with density functional theory in VASP, a plane-wave PAW code, using vdW-DF-cx, a nonlocal van der Waals functional, with spin. DFT starts from a learned potential's guess (PET-MAD or PET-OMat) where that lies near the starting structure, and from the starting structure too where the guess goes far. A few collinear magnetic orders are tried wherever a moment survives, and the relaxation keeps the starting symmetry unless such an order lowers it. All this is at 0 K, for perfectly ordered crystals, without zero-point energy, spin–orbit coupling or a Hubbard U. VASP gives the energies, forces and stresses, and our own optimiser moves the atoms and the cell, with the stress corrected for the finite cutoff.", "caveats": ["This functional's exchange is a GGA's, which makes a magnetic insulator's gap far too narrow, or closes it. In our test rev-vdW-DF2 gave NiCl₂ 1.0 eV, where HSE06 gave 4.2."]}, "notes": ["This functional's exchange is a GGA's, which makes a magnetic insulator's gap far too narrow, or closes it. In our test rev-vdW-DF2 gave NiCl₂ 1.0 eV, where HSE06 gave 4.2."], "values": {"volume_Å3_per_atom": 12.78, "density_g_per_cm3": 4.02, "formation_energy_eV_per_atom": -2.249, "band_gap_eV": 1.38, "least_direct_gap_eV": 1.4, "magnetic_order": "antiferromagnetic", "net_spin_moment_μB_per_formula_unit": 0.0, "largest_atomic_spin_moment_μB": 1.51}, "structure": {"cell": {"a": 3.998}, "sites": [["K", "1a", 0, 0, 0], ["Ni", "1b", 0.5, 0.5, 0.5], ["F", "3c", 0, 0.5, 0.5]], "relaxed_in": "vdW-DF-cx", "starting_structure": "a measured one from the Crystallography Open Database", "before_relaxation": {"space_group": "Pm-3m", "cell": {"a": 4}, "sites": [["K", "1a", 0, 0, 0], ["Ni", "1b", 0.5, 0.5, 0.5], ["F", "3c", 0, 0.5, 0.5]]}}, "measured": ["Measured at an unlisted temperature: a = 4.000 Å (Wyckoff, The Structure of Crystals, second edition, 1931; COD 5910032). Cells that old were often given in kX units, and so may be 0.2% too short. The relaxed volume is 0.1% smaller."], "notes_on_the_results": {"notes": ["Relaxed KNiF₃: space group Pm-3m, 5 atoms in the primitive cell, 12.78 Å³ per atom, 4.02 g/cm³", "Neighbours: K has 12 F at 2.83 Å [KF₁₂ cuboctahedron]. Ni has 6 F at 2.00 Å [NiF₆ octahedron]. F has 2 Ni at 2.00 Å (180° apart) and 4 K at 2.83 Å. The shortest K–Ni distance is 3.46 Å, K–K 4.00 Å and Ni–Ni 4.00 Å.", "Formation energy: −2.249 eV per atom, from bcc K (space group Im-3m), ferromagnetic fcc Ni (space group Fm-3m) and F₂ molecules.", "Magnetism: antiferromagnetic, with no net moment. Spins are opposed in all of the Ni–Ni pairs at 4.00 Å and in none at 5.65 Å. The spins form alternating (111) layers, 2.3 Å apart. The pairs that F bridges at over 140° are Ni–F–Ni at 4.00 Å (180°), all opposed. The moments within atomic spheres, whose radii are about 0.4 of each atom's shortest bond and so grow with it, are Ni ±1.51 μB.", "This is the lowest state found from five collinear starts. On the structure relaxed from parallel spins, rougher runs with fewer k-points give the states these energies in meV per Ni, by the share of Ni–Ni pairs that are opposed: this order (all at 4.02 Å), −228; 2/3 at 4.02 Å, −160; 1/3 at 4.02 Å, −82; parallel, 0. With each relaxed and with the full k-points, this state lies 229 meV per Ni below parallel spins. The list leaves out the state without moments, which lies at +346.", "Band gap (vdW-DF-cx): 1.38 eV, indirect. The least direct gap is 1.40 eV. That is in the zone of the magnetic cell, which is twice as large as the crystal's primitive cell and folds its bands."]}, "run_times": {"this_calculation": ["VASP, vdW-DF-cx single point, 9 runs: from 14 s (5 atoms, 128 k-points, light settings) to 96 s (10 atoms, 6×6×6 k-mesh, spin-polarised) on 16 vCPUs, summing to 5.7 min.", "The learned potential PET-OMat, finite-difference Hessian to precondition DFT's relaxation, 2 runs: 10 s (10 atoms) and 11 s (5 atoms) on 4 vCPUs (AMD EPYC).", "VASP, vdW-DF-cx relaxation, 2 runs (spin-polarised): 67 s (5 atoms, 128 k-points, 3 steps) and 1.7 min (10 atoms, 4×4×4 k-mesh, 2 steps) on 16 vCPUs (Intel Xeon).", "VASP, vdW-DF-cx single point with band energies (10 atoms, 6×6×6 k-mesh, bands at 38 k-points, spin-polarised): 2.1 min on 16 vCPUs (Intel Xeon).", "Together these used 2.9 vCPU-hours."]}}